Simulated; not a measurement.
{"formula": "La3Au4Si4", "space_group": "Immm", "property": "plasma frequency and Fermi velocity", "method": {"name": "r²SCAN", "program": "The DFT code and BoltzTraP2 26.3.1", "known_error": "In our tests on 28 metals, its plasma frequencies missed the measured ones by 13% in the median and were mostly too high, most of all in the magnets Fe and FeSn, at 1.7 and 2.6 times the measured."}, "notes": ["BoltzTraP2 interpolated the bands from 1110 irreducible k-points. The sums over the Fermi surface are at 300 K, without spin–orbit coupling. The plasma frequency is Drude's, unscreened. All electrons are taken to have one mean free path λ, which isn't calculated. Correlations that make electrons heavier are left out."], "caution": "The crystal's structure or ground state is in some doubt; see the notes after the results.", "structure": {"cell": {"a": 4.497, "b": 7.07, "c": 14.667}, "sites": [["La", "2a", 0, 0, 0], ["La", "4j", 0.5, 0, 0.3688], ["Au", "8l", 0, 0.3044, 0.3387], ["Si", "4h", 0, 0.1716, 0.5], ["Si", "4i", 0, 0, 0.2163]], "relaxed_in": "r²SCAN", "starting_structure": "a guess, made by putting other elements into a structure that a learned potential had relaxed, and scaling its cell"}, "values": {"plasma_frequency_eV": 2.54, "rms_fermi_velocity_1e5_m_per_s": 4.45, "resistivity_times_mean_free_path_1e-16_ohm_m2": 37.5, "lowest_plasma_frequency_eV": 1.73, "highest_plasma_frequency_eV": 3.6, "resistivity_times_mean_free_path_along_best_axis_1e-16_ohm_m2": 20.3, "resistivity_times_mean_free_path_along_worst_axis_1e-16_ohm_m2": 70.3}, "ground_state": {"method": "r²SCAN", "program": "dft", "energy_above_hull_meV_per_atom": 106, "magnetic_order": "none"}, "notes_on_the_results": {"notes": ["The plasma frequency is 3.60 eV along a, 1.84 along c and 1.73 along b, with a root mean square of 2.54. On their own k-mesh, these sums have 0.26 states per eV and atom at the Fermi level.", "The resistivity times λ is 20.3 × 10⁻¹⁶ Ω m² along a, 60.4 along b and 70.3 along c, with a harmonic mean of 37.5.", "The remaining notes are on the crystal's structure and ground state.", "The crystal lies 106 meV per atom above another structure of this formula, one from OQMD in space group Immm too but with its atoms arranged differently."]}, "run_times": {"this_property": ["r²SCAN single point with band energies, 7 runs (11 atoms, 192 k-points): from 11 s (bands at 77 k-points) to 35 s (bands at 1,110 k-points) on 16 vCPUs, summing to 2.2 min.", "BoltzTraP2, band interpolation and Boltzmann transport, 4 runs (11 atoms, 4 bands): from 3 s (77 irreducible k-points) to 7 s (1,110 irreducible k-points) on 4 vCPUs (Intel Xeon), summing to 16 s.", "Together these used 37 vCPU-minutes."]}}